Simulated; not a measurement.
{"formula": "Rb8Ni3O8", "space_group": "C2/m", "property": "relaxed structure and formation energy", "method": {"name": "r²SCAN+U (U = 2.4 eV on Ni)", "program": "dft", "known_error": "On oxides and halides with a U in our tests, it missed measured formation enthalpies by 0.03 eV per atom and volumes by 1% on average. Its competing phases and elements may have used any of our builds. Put on one zero, their energies agreed within 0.13 meV per atom in nine of ten, but about one magnetic run in fifty ended in another state."}, "notes": ["A learned potential took the relaxation's first steps, and DFT finished it. No distortion of lower symmetry was looked for, except any that an order of spins or orbitals brings, so the crystal may be unstable against one.", "The hull is built from a list of measured and predicted phases of these elements, in the same method. Most of those were relaxed by a learned potential and then loosely by DFT, which in a few left the potential's cell as it was.", "The energies of the metals with a U, and of O₂, F₂ and Cl₂, each have a shift that is fitted to measured formation enthalpies.", "A label such as Rb1 counts that element's sites, in the structure's order.", "The formation energy is relative to bcc Rb, Ni's fitted energy and O₂'s fitted energy.", "Our list of phases has no other structure of this formula, so none was compared.", "Its gap is called direct or indirect in the zone of the magnetic cell, which is twice as large as the crystal's primitive cell and folds its bands.", "In our tests on oxides, the gap in r²SCAN with a U missed measured ones by 0.5 eV on average, and was about as often too wide as too narrow.", "r²SCAN+U can choose the wrong magnetic order, or give one to a crystal that really has none."], "caution": "Some of these results are doubtful; see the notes after them.", "structure": {"cell": {"a": 19.955, "b": 5.694, "c": 8.078, "beta": 107.04}, "sites": [["Rb", "4i", 0.1058, 0, 0.4576], ["Rb", "4i", 0.1687, 0, 0.9644], ["Rb", "4i", 0.304, 0, 0.7011], ["Rb", "4i", 0.4751, 0, 0.2595], ["Ni", "2a", 0, 0, 0], ["Ni", "4i", 0.3114, 0, 0.2922], ["O", "4i", 0.0191, 0, 0.8099], ["O", "4i", 0.2299, 0, 0.334], ["O", "4i", 0.3245, 0, 0.0887], ["O", "4i", 0.3885, 0, 0.4794]], "relaxed_in": "r²SCAN+U (U = 2.4 eV on Ni)", "before_relaxation": {"source": "a calculated one from the Alexandria database", "space_group": "C2/m", "cell": {"a": 20.324, "b": 5.733, "c": 8.288, "beta": 107.6}, "sites": [["Rb", "4i", 0.1052, 0, 0.4505], ["Rb", "4i", 0.169, 0, 0.9663], ["Rb", "4i", 0.303, 0, 0.6952], ["Rb", "4i", 0.4732, 0, 0.261], ["Ni", "2a", 0, 0, 0], ["Ni", "4i", 0.3119, 0, 0.2936], ["O", "4i", 0.0186, 0, 0.812], ["O", "4i", 0.2302, 0, 0.3307], ["O", "4i", 0.3241, 0, 0.0934], ["O", "4i", 0.3877, 0, 0.4808]]}}, "values": {"formation_energy_eV_per_atom": -1.248, "energy_above_hull_meV_per_atom": 25, "band_gap_eV": 1.52, "gap_is_direct": false, "least_direct_gap_eV": 1.53, "density_g_per_cm3": 3.74, "volume_Å3_per_atom": 23.1, "magnetic_order": "antiferromagnetic", "kind_of_order_is_decided_in_this_method": true, "net_moment_μB_per_formula_unit": 0.0, "dimensions_of_bonding": 3, "is_polar": false, "nearest_neighbours_Å": {"Ni–O": 1.69, "Rb–O": 2.78}, "neighbours": {"Rb1": "5 O (4 at 2.78 to 2.93 and 1 at 3.74 Å) and 3 Ni (2 at 3.60 and 1 at 3.68 Å) [2 more O at 4.30 Å]", "Rb2, Rb3 and Rb4": "5 O at 2.80 to 3.04 Å", "Ni1": "2 O at 1.69 Å (180° apart)", "Ni2": "3 O (1 at 1.74, 1 at 1.75 and 1 at 1.81 Å) [NiO₃ trigonal plane]", "O1": "1 Ni at 1.69 Å and 5 Rb (4 at 2.78 to 2.91 and 1 at 3.74 Å)", "O2, O3 and O4": "1 Ni at 1.74 to 1.81 Å and 5 Rb at 2.80 to 3.04 Å"}, "shortest_distances_of_other_pairs_Å": {"Rb–Ni": 3.27, "Rb–Rb": 3.72}, "lowest_mixture_of_other_formulas": [{"formula": "Rb3NiO3", "space_group": "C2/m", "share_of_atoms": 0.737, "formation_energy_eV_per_atom": -1.281, "structure_is_by_analogy": true}, {"formula": "Rb2NiO2", "space_group": "I4/mmm", "share_of_atoms": 0.263, "formation_energy_eV_per_atom": -1.253, "structure_is_from": "the Materials Project"}], "energy_above_that_mixture_meV_per_atom": 25}, "notes_on_the_results": {"notes": ["Occupations of the d shells' natural orbitals, out of 1 for each spin, with U = 2.4 eV on Ni: Ni1, majority 1.00 × 4, 0.86 and minority 0.99 × 2, 0.83, 0.34 × 2; Ni2, majority 1.00 × 2, 0.99 × 2, 0.96 and minority 1.00, 0.94, 0.50, 0.46, 0.32.", "The electrons with a U may settle in several states, and this is the lowest that a search found in this cell."]}, "run_times": {"relaxation_and_ground_state": ["The learned potential PET-OMat, first guess at the structure, which DFT may not use (19 atoms): 12 s on 4 vCPUs (AMD EPYC).", "r²SCAN+U single point, 8 runs (19 atoms, spin-polarised): from 27 s (15 k-points, light settings) to 54 s (24 k-points) on 4 vCPUs (Intel Xeon), summing to 5.0 min.", "r²SCAN+U single point, 20 runs (spin-polarised): from 13 s (38 atoms, 10 k-points, light settings) to 2.0 min (38 atoms, 60 k-points) on 16 vCPUs (Intel Xeon), summing to 11 min.", "r²SCAN+U search for the lowest filling of the orbitals (19 atoms, 9 k-points, spin-polarised, light settings): 2.7 min on 4 vCPUs (Intel Xeon).", "r²SCAN+U search for the lowest filling of the orbitals (38 atoms, 6 k-points, spin-polarised, light settings): 24 s on 16 vCPUs (Intel Xeon).", "r²SCAN+U relaxation (19 atoms, 24 k-points, spin-polarised, 9 steps): 49 s on 16 vCPUs (Intel Xeon).", "r²SCAN+U single point (19 atoms, 15 k-points, light settings): 35 s on 4 vCPUs (Intel Xeon).", "r²SCAN+U single point with band energies, 2 runs (38 atoms, 60 k-points, spin-polarised): 3.0 min (bands at 62 k-points) and 4.2 min (bands at 78 k-points) on 16 vCPUs (Intel Xeon).", "Together these used 5.7 vCPU-hours."]}}